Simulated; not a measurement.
{"formula": "Ca2SeS", "space_group": "P4/nmm", "property": "Seebeck coefficient against doping and temperature", "of": {"carriers": "electrons"}, "method": {"name": "Boltzmann equation at a constant relaxation time, on r²SCAN's bands with spin–orbit coupling", "program": "The DFT code and BoltzTraP2 26.3.1", "known_error": "In our only tests with gaps over 1 eV in r²SCAN, on three oxides and TiCoSb, whose gaps reach 2.2 eV, it fell short of all 14 measured coefficients, typically by a third. Our checks add no k-points between the lines that a note describes, so a value can occasionally be off by several times what they show, above all where many bands cross near an edge, as in a supercell."}, "notes": ["Each mass is that of one parabolic band with as many electrons and the same conductivity or Seebeck coefficient.", "The values without an axis are for grains of all orientations side by side.", "While one sign of carrier conducts, the coefficient depends on how the relaxation time changes with energy, and not on its length. The second set of values has scattering in proportion to the density of states, which in doped crystals missed measurements by more, nearly always falling short, and sometimes had the wrong sign.", "The highest power factor is sought among the dopings of 10¹⁷ to 10²¹ per cm³ that give the coefficient the carriers' own sign, and leave the Fermi level within 0.5 eV of the gap.", "Doping only moves the Fermi level in the static crystal's bands, which is crude at 10²¹ per cm³. Phonon drag and polarons are left out, and whether the crystal can be so doped or so heated isn't calculated.", "The remaining notes are on the crystal's structure and ground state.", "The gap in r²SCAN is typically 20 to 30% too narrow, by our tests."], "structure": {"origin_choice": 2, "cell": {"a": 4.117, "c": 11.626}, "sites": [["Ca", "2c", 0.25, 0.25, 0.1198], ["Ca", "2c", 0.25, 0.25, 0.6309], ["Se", "2c", 0.25, 0.25, 0.3731], ["S", "2c", 0.25, 0.25, 0.8774]], "relaxed_in": "r²SCAN", "starting_structure": "a calculated one from the Open Quantum Materials Database"}, "values": {"net_doping_per_cm3": [1e+18, 1e+19, 1e+20, 1e+21], "seebeck_coefficient_microvolt_per_K": {"300 K": [-500, -304, -128, -33], "600 K": [-590, -392, -202, -64], "900 K": [-643, -445, -251, -92]}, "seebeck_coefficient_with_scattering_by_density_of_states_microvolt_per_K": {"300 K": [-452, -258, -95, -19], "600 K": [-543, -346, -161, -39], "900 K": [-594, -397, -206, -59]}, "seebeck_coefficient_by_axis_microvolt_per_K": {"a": {"300 K": [-498, -303, -128, -32], "600 K": [-589, -392, -202, -64], "900 K": [-643, -445, -251, -93]}, "c": {"300 K": [-504, -308, -129, -33], "600 K": [-591, -393, -203, -64], "900 K": [-643, -445, -252, -92]}}, "conductivity_over_relaxation_time_1e18_per_ohm_m_s": {"300 K": [0.067, 0.67, 6.6, 60], "600 K": [0.065, 0.65, 6.5, 59], "900 K": [0.064, 0.63, 6.3, 58]}, "conductivity_over_relaxation_time_by_axis_1e18_per_ohm_m_s": {"a": {"300 K": [0.069, 0.69, 6.7, 60], "600 K": [0.066, 0.66, 6.5, 60], "900 K": [0.064, 0.64, 6.4, 59]}, "c": {"300 K": [0.064, 0.64, 6.4, 58], "600 K": [0.063, 0.63, 6.3, 58], "900 K": [0.062, 0.62, 6.1, 57]}}, "fermi_level_above_the_conduction_band_bottom_eV": {"300 K": [-0.08, -0.02, 0.07, 0.33], "600 K": [-0.22, -0.1, 0.04, 0.32], "900 K": [-0.38, -0.2, -0.01, 0.31]}, "conductivity_mass_in_electron_masses": {"300 K": [0.42, 0.42, 0.43, 0.47], "600 K": [0.43, 0.43, 0.44, 0.48], "900 K": [0.44, 0.44, 0.45, 0.48]}, "seebeck_mass_in_electron_masses": {"300 K": [1.1, 1.1, 1.1, 1.1], "600 K": [1.1, 1.1, 1.1, 1.1], "900 K": [1.1, 1.1, 1.1, 1.1]}, "highest_power_factor_over_relaxation_time_1e10_W_per_m_K2_s": {"300 K": 11, "600 K": 29, "900 K": 53}, "doping_at_that_power_factor_per_cm3": {"300 K": 9e+19, "600 K": 3e+20, "900 K": 5e+20}, "seebeck_coefficient_at_that_power_factor_microvolt_per_K": {"300 K": -136, "600 K": -136, "900 K": -135}, "gap_of_these_bands_eV": 2.46}, "ground_state": {"method": "r²SCAN", "program": "dft", "energy_above_hull_meV_per_atom": 11, "magnetic_order": "none"}, "notes_on_the_results": {"notes": ["The bands have a gap of 2.46 eV, against a gap of 2.58 eV without spin–orbit coupling.", "Within 0.3 eV of their bottom, the conduction bands have minima at Γ (one valley), at M (one valley, shared by 2 bands, 0.01 eV higher) and at Z (one valley, 0.22 eV higher). Valleys with a barrier of under 15 meV between them count as one. Where two bands cross, the interpolation can make the crossing look like a valley.", "The sums count the calculated bands' states within 1.2 eV of the band edges, with BoltzTraP2's limit on the Fermi function's argument (fd._FD_XMAX) set to 60. For the second set, our script finds the mean squared velocity at each energy in bins of 0.005 meV, on up to eight randomly shifted k-meshes.", "BoltzTraP2 interpolated the bands from 620 k-points that symmetry leaves distinct, and misses further points near the edges by about 1 meV. The crystal's lattice planes lie up to 11.6 Å apart, so each k-point near a band edge was put on a line of 16 across the zone, at right angles to those planes. As a check, the sums were repeated with lines of half as many, and with a Fourier series that is smoother from one line to the next, each time with other random shifts. That changes the given tables of Seebeck coefficients and conductivities by 2% or less, with a coefficient's size taken as at least 86 μV/K and at most 500."]}, "run_times": {"this_property": ["r²SCAN+SOC single point with band energies, 3 runs (8 atoms, 50 k-points): from 13 s (bands at 30 k-points) to 18 s (bands at 81 k-points) on 16 vCPUs (Intel Xeon), summing to 49 s.", "r²SCAN+SOC single point with band energies (8 atoms, 50 k-points, bands at 6 k-points): 20 s on 4 vCPUs (Intel Xeon).", "r²SCAN+SOC single point with band energies, 2 runs (8 atoms, 50 k-points): 4.5 min (bands at 227 k-points) and 5.7 min (bands at 228 k-points) on 4 vCPUs (Intel Xeon).", "BoltzTraP2, band interpolation and Boltzmann transport, 3 runs (8 atoms, 13 bands): from 26 s to 33 s (both of those: 620 irreducible k-points) on 4 vCPUs (AMD EPYC), summing to 88 s.", "BoltzTraP2, band interpolation and search for valleys (8 atoms, 13 bands, 171 irreducible k-points): 7 s on 4 vCPUs (AMD EPYC).", "Together these used 61 vCPU-minutes."]}}